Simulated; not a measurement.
{"formula": "Li2ZrF6", "space_group": "P-31m", "property": "the electronic and static permittivities, Born charges and optical vibrations at Γ", "method": {"name": "the dielectric response, starting from the crystal as relaxed in RPBE", "program": "our DFT code", "run_in": "RPBE", "as_run": ["Our DFT code calculated the response to a field and the vibrations at Γ by perturbation theory in RPBE, for the relaxed crystal."], "by_quantity": ["birefringence: RPBE, of the electrons alone, at long wavelengths; in size", "refractive index: RPBE, of the electrons alone, at long wavelengths"], "in_general": "Perturbation theory gives the electronic permittivity and, except in most magnets, the Born charges. Where it can't take the ground state's functional, another stands in. Harmonic vibrations give the ions' part. Against measurements, r²SCAN's electronic permittivity was typically 5% off (HSE06's 2%), at worst 31% high or 66% low, and the top frequency 3%. Across 120 crystals, r²SCAN's static permittivity was typically 4% off below 20, and 21% above. Our DFT code gives the electrons' response and force constants. A repeat uses VASP. Our own scripts take slopes where runs give only forces or Berry phases, impose symmetry and sum rules, find the modes, and apply Gonze and Lee's formulas."}, "notes": ["Our DFT code calculated the response to a field and the vibrations at Γ by perturbation theory in RPBE, for the relaxed crystal."], "values": {"electronic_permittivity": 2.24, "static_permittivity": 13.6, "refractive_index": 1.498, "birefringence": 0.013, "lowest_optical_vibration_at_Γ_in_cm⁻¹": 147, "highest_vibration_at_Γ_without_the_longitudinal_shift_in_cm⁻¹": 538, "highest_vibration_at_Γ_with_the_longitudinal_shift_in_cm⁻¹": 576}, "structure": {"cell": {"a": 5.18, "c": 4.779}, "sites": [["Li", "2c", "1/3", "2/3", 0], ["Zr", "1b", 0, 0, 0.5], ["F", "6k", 0.3201, 0, 0.2477]], "relaxed_in": "RPBE", "starting_structure": "a measured one from the Crystallography Open Database"}, "notes_on_the_results": {"notes": ["Electronic permittivity ε∞, with the ions held: 2.23 in the plane of a and b and 2.27 along c, with a mean of 2.24. Well below the gap and above the vibrations, the mean gives a refractive index of 1.498, and the birefringence is 0.013, with the higher index for a field along c.", "Born charges in e, as means over directions: Li +1.23, Zr +4.46, F −1.15 (principal values −1.97, −0.76 and −0.72).", "Static permittivity, with the ions free and the cell held: 12.5 in the plane of a and b and 15.7 along c, with a mean of 13.6. Of the 11.4 that the ions add to the mean, 3.60 comes from the vibration at 177 cm⁻¹ (kinetic energy 65% F, 21% Zr and 14% Li), 2.96 from that at 167 cm⁻¹ (58% F, 26% Zr and 16% Li) and 1.91 from that at 195 cm⁻¹ (59% F and 40% Li). The polar vibrations' mean frequency, weighted by what each adds and taken over inverse squares, is 190 cm⁻¹.", "Optical vibrations at Γ, without the longitudinal shift, in cm⁻¹: 147, 157 (×2), 167*, 177* (×2), 189, 195* (×2), 226 (×2), 234*, 235* (×2), 236, 290, 290 (×2), 407* (×2), 441 (×2), 454*, 538. Those marked * are infrared-active. The lowest one's kinetic energy is 59% Li and 41% F, and the highest one's 100% F. With the field that a long polar wave brings, the highest frequency in any direction is 576 cm⁻¹, and that vibration's kinetic energy is 61% F, 28% Zr and 11% Li."]}, "run_times": {"this_calculation": ["Our DFT code, RPBE DFPT Γ-point phonons, permittivity and Born charges with their ground state (9 atoms, 96 k-points, 96-point k-mesh for the density and further k-points of its own for the field's response): 22 s on 4 vCPUs (AMD EPYC)."]}}